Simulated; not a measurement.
{"kind": "a ferroelectric domain wall's energy and its barrier to moving", "material": "HfO₂", "phase": "the polar orthorhombic phase (Pca2₁), with its long axis a, its polar and spacer layers of oxygen stacked along b, and its polar axis c. Its non-polar parent is taken as the cubic fluorite", "condition": "a bulk crystal strained across its polar axis, by +1% in both directions, with c relaxed, as in a film", "wall": "180° wall on (010), with the tetragonal pattern kept and the polar layers shifted by half a cell", "domains": "B is A under the operation (a,−b,−c) about a cation's site of the cubic fluorite. The tetragonal pattern is the oxygen columns' alternating shift along a.", "route": "As the wall moves, each oxygen stays within its own tetrahedron of cations.", "method": "Plane-wave PAW DFT at 0 K, with no applied field and no zero-point energy, in our DFT code, whose builds are named with the runs below. The main method is r²SCAN+rVV10, on whose forces the structures were relaxed. The periodic cell has 132 sites and two walls, and is 56 Å long. Its first two vectors are the single domain's, and its third was free, under that domain's own stress, so that the energies are enthalpies. The two domains were joined at a plane and relaxed, from 1 start. The learned potential PET-MAD then relaxed 15 shaken or shifted copies of one wall, and DFT tried 1 of the other forms that it found. The step is a climbing elastic band of 7 images, on which one wall moves by 5.07 Å to its next like place, everywhere at once. PET-MAD relaxed 6 starting paths, and DFT 2 of them, with steps that the potential proposed. For those starts and steps, a rough term for long-range electric fields was added to the potential. All that was done again in r²SCAN and PBEsol, each from its own relaxed crystal. The values in LDA and HSE06 are single points on the main method's structures, stretched to each one's own lattice, which tend to agree better than separate relaxations would. Our DFT code's energies are on a 4×4×1 k-mesh through Γ, where the relaxations had it shifted, at a cutoff of 540 eV (510 in HSE06). Its search for lower electronic states was on for each of those points, which were closed shells, without spin. A real wall moves far more easily, by small nuclei and with the help of heat.", "numerical_checks": "In a few early wurtzites and PbTiO₃, VASP's wall energies and barriers on the same structures lay within 3% of these. In 19 walls a search three times as wide changed no energy by over 0.1%, and lowered no barrier by over 3.4 mJ/m² (7%). In short cells of 17 wurtzites and PbTiO₃ the RPA's wall energies lay 3 to 14% over r²SCAN's, and its barriers within 9%. In AgI, CuI and CuBr its energies were 25 to 290% higher, and its barriers up to 41%. In nine fluorites its energies lay within 3%, but for the Pbca wall's, which were about 10 mJ/m² (35 to 71%) lower, and its barriers were up to 54% higher. In longer cells GaN's values moved by under 1%, and the energy and barrier of PbTiO₃'s 90° wall by 1.5 and 11%.", "series": ["The 180° wall on (010), with the tetragonal pattern kept and the polar layers shifted by half a cell, moving so that each oxygen stays within its own tetrahedron of cations, in bulk HfO₂ that is strained across its polar axis, changing the biaxial strain"], "lab_check": "No measured wall energy, barrier or binding energy was found for HfO₂ or ZrO₂, so these values are unchecked. Of the first twelve 180° walls calculated in Hf₀.₅Zr₀.₅O₂, the main method's lowest is the one that is locally Pbca, which is the one that has been imaged (PMC8814215). That is a weak test, since earlier calculations agree. A preprint's line scans find more La at two of HfO₂'s walls than in the domains (arXiv:2603.15041), and our mark, set beforehand, was that La paired with a vacancy binds by over 0.05 eV at more than half of the walls. It does so at four of the six that were calculated, one of them by only 0.07 eV, and the other two give no binding, since the vacancy hops. That too is weak, as it tests only a sign, and our rule for telling a hop was settled after those runs.", "wall_energy_mJ_per_m2": {"r²SCAN+rVV10": 368.9, "r²SCAN": 329.3, "PBEsol": 344.2, "LDA": 386.6, "HSE06": 317.6}, "barrier_to_one_step_mJ_per_m2": {"r²SCAN+rVV10": 35.4, "r²SCAN": 20.1, "PBEsol": 34.3, "LDA": 67.8}, "frame": "The wall lies in the xy plane, with the domain A above it and B below, and a step moves it upwards, so that B grows. From the non-polar parent, A's cations are shifted against its anions towards +x, and B's towards −x, and at a 90° wall both towards +z as well. A row is a line of atoms along x.", "in_r²SCAN+rVV10": {"single_domain": {"lattice_Å": {"a": 5.284, "b": 5.068, "c": 5.013}, "tensile_stress_GPa": {"a": 4.7, "b": 4.8, "c": 0.0}, "change_of_polarisation_as_the_wall_passes_by_Berry_phases_µC_per_cm2": 101.3}, "expansion_across_the_wall_pm": 8, "offset_of_A's_cation_lattice_from_B's_along_x_and_y_pm": [-7, 0], "rows_across_the_wall": {"columns": "element, height above the wall (Å), shift along x (Å) from the middle of its four cations in the cubic parent", "rows": ["O -8.9 0.547", "O -8.9 0.551", "O -6.3 0.002", "O -6.3 0.003", "O -3.8 0.461", "O -3.8 0.498", "O -1.3 0.014", "O -1.3 -0.059", "O 1.3 -0.014", "O 1.3 0.059", "O 3.8 -0.461", "O 3.8 -0.498", "O 6.3 -0.002", "O 6.3 -0.003", "O 8.9 -0.548", "O 8.9 -0.552"]}, "bonds_and_charges": {"about": "An ion's neighbours are the counter-ions within 1.27 times the mean of its three shortest bonds.", "in_a_domain": {"Hf": {"ions_by_number_of_neighbours": {"7": 4}, "shortest_mean_longest_bond_Å": [2.038, 2.153, 2.258], "least_and_most_Bader_charge": [2.74, 2.74]}, "O": {"least_and_most_Bader_charge": [-1.37, -1.36]}}, "within_2.9_Å_of_the_wall": {"Hf": {"ions_by_number_of_neighbours": {"7": 4, "8": 2}, "shortest_mean_longest_bond_Å": [2.032, 2.189, 2.422], "least_and_most_Bader_charge": [2.74, 2.74]}, "O": {"least_and_most_Bader_charge": [-1.38, -1.36]}}, "the_same_at_the_top_of_the_step": {"O": {"least_and_most_Bader_charge": [-1.38, -1.35]}, "Hf": {"ions_by_number_of_neighbours": {"6": 2, "7": 2}, "shortest_mean_longest_bond_Å": [2.021, 2.136, 2.354], "least_and_most_Bader_charge": [2.74, 2.74]}}}, "step": {"wall's_area_in_the_cell_Å2": 26.5, "images'_energies_meV": [0, 10, 35, 55, 58, 45, 59, 26, 0], "share_of_the_step's_dipole_by_formal_charges": [0.0, 0.07, 0.15, 0.24, 0.3, 0.52, 0.7, 0.88, 1.0], "furthest_move": "O, by 0.73 Å", "order": "The cell's 4 moving rows go partly out of step."}}, "in_r²SCAN": {"lattice_Å": {"a": 5.299, "b": 5.08, "c": 5.03}, "tensile_stress_GPa": {"a": 4.4, "b": 4.7, "c": 0.0}, "change_of_polarisation_as_the_wall_passes_by_Berry_phases_µC_per_cm2": 96.6}, "in_PBEsol": {"lattice_Å": {"a": 5.28, "b": 5.068, "c": 5.011}, "tensile_stress_GPa": {"a": 4.4, "b": 4.6, "c": 0.0}, "change_of_polarisation_as_the_wall_passes_by_Berry_phases_µC_per_cm2": 102.0}, "band_edges": {"about": "On the k-mesh, with the potentials lined up in the middles of the domains.", "r²SCAN+rVV10": {"gap_of_a_single_domain_eV": 4.972, "gap_of_the_cell_with_walls_eV": 4.948, "shifts_of_its_valence_and_conduction_edges_eV": [0.04, 0.02]}, "HSE06": {"gap_of_a_single_domain_eV": 6.102, "gap_of_the_cell_with_walls_eV": 6.075, "shifts_of_its_valence_and_conduction_edges_eV": [0.05, 0.02]}}, "structure_in_r²SCAN+rVV10": {"about": "The atoms within 5.5 Å of the plane where the domains were joined, in Å.", "cell": [[5.013, 0.0, 0.0], [0.0, 5.284, 0.0], [-0.001, 0.0, 55.913]], "atoms": ["Hf 0.037 0.158 -5.175", "Hf 2.544 2.484 -5.175", "O 1.775 0.752 -4.125", "O 4.282 1.890 -4.125", "O 1.812 3.378 -3.520", "O 4.318 4.547 -3.520", "Hf 0.084 2.781 -2.491", "Hf 2.590 -0.140 -2.490", "O 1.313 1.546 -1.315", "O 3.819 1.095 -1.315", "O 1.240 4.235 -1.220", "O 3.746 3.690 -1.220", "Hf 0.006 0.060 0.008", "Hf 2.513 2.581 0.007", "O 1.206 1.095 1.331", "O 3.713 1.546 1.330", "O 1.280 3.689 1.236", "O 3.787 4.235 1.236", "Hf -0.071 2.781 2.506", "Hf 2.435 -0.140 2.506", "O 0.744 1.889 4.140", "O 3.251 0.752 4.140", "O 0.707 4.547 3.535", "O 3.213 3.377 3.535", "Hf -0.025 0.158 5.190", "Hf 2.482 2.483 5.190"]}, "run_times": ["r²SCAN+rVV10 relaxation of the unit cell in our DFT code, with starts or steps proposed by the learned potential PET-MAD, and its Berry phases, 2 runs (12 atoms): 72 to 73 s each on 8 vCPUs (AMD EPYC).", "r²SCAN+rVV10 relaxations and elastic bands of a clean wall in our DFT code, with starts or steps proposed by the learned potential PET-MAD and a rough term for long-range fields (132 atoms): 7,619 s on 16 vCPUs (AMD EPYC).", "r²SCAN+rVV10 single points in our DFT code, with a search for lower electronic states (132 atoms): 1,587 s on 16 vCPUs (AMD EPYC).", "LDA relaxation of the unit cell in our DFT code, with starts or steps proposed by the learned potential PET-MAD, and its Berry phases, 2 runs (12 atoms): 55 to 124 s each on 8 vCPUs (AMD EPYC).", "LDA single points in our DFT code, with a search for lower electronic states (132 atoms): 413 s on 16 vCPUs (AMD EPYC).", "HSE06 relaxation of the unit cell in our DFT code, with starts or steps proposed by the learned potential PET-MAD, 2 runs (12 atoms): 63 to 126 s each on 8 vCPUs (AMD EPYC).", "HSE06 single points in our DFT code, with a search for lower electronic states (132 atoms): 160 s on one H200.", "r²SCAN relaxation of the unit cell in our DFT code, with starts or steps proposed by the learned potential PET-MAD, and its Berry phases, 2 runs (12 atoms): 61 to 86 s each on 8 vCPUs (AMD EPYC).", "r²SCAN relaxations and elastic bands of a clean wall in our DFT code, with starts or steps proposed by the learned potential PET-MAD and a rough term for long-range fields (132 atoms): 4,627 s on 16 vCPUs (AMD EPYC).", "r²SCAN single points in our DFT code, with a search for lower electronic states (132 atoms): 1,637 s on 16 vCPUs (AMD EPYC).", "PBEsol relaxation of the unit cell in our DFT code, with starts or steps proposed by the learned potential PET-MAD, and its Berry phases, 2 runs (12 atoms): 63 to 69 s each on 8 vCPUs (AMD EPYC).", "PBEsol relaxations and elastic bands of a clean wall in our DFT code, with starts or steps proposed by the learned potential PET-MAD and a rough term for long-range fields (132 atoms): 6,519 s on 16 vCPUs (AMD EPYC).", "PBEsol single points in our DFT code, with a search for lower electronic states (132 atoms): 368 s on 16 vCPUs (AMD EPYC)."]}